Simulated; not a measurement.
{"formula": "Bi5Ge2O12", "space_group": "C2/m", "property": "relaxed structure and formation energy", "method": {"name": "r²SCAN", "program": "dft", "known_error": "On oxides and halides in our tests, it missed measured formation enthalpies by 0.07 eV per atom and volumes by 1% on average. Its competing phases and elements may have used any of our builds. Put on one zero, their energies agreed within 0.13 meV per atom in nine of ten, but about one magnetic run in fifty ended in another state."}, "notes": ["A learned potential took the relaxation's first steps, and DFT finished it. No distortion of lower symmetry was looked for, except any that an order of spins or orbitals brings, so the crystal may be unstable against one.", "The values with spin–orbit coupling rest on a further run, with no atom moved and the spins started along c. All the others leave it out. In our tests on four compounds of Pb, formation energies lay 0.12 eV per atom below measured enthalpies on average without the coupling, and 0.03 below with it.", "Without spin–orbit coupling, which lowers free atoms of Tl, Pb, Bi and Po, the cohesive energy is too high.", "A label such as Bi1 counts that element's sites, in the structure's order.", "The formation energy is relative to rhombohedral Bi, diamond Ge and O₂ molecules.", "Our list of phases has no other structure of this formula, so none was compared.", "Its gap is called direct or indirect in the zone of the magnetic cell, which is twice as large as the crystal's primitive cell and folds its bands.", "r²SCAN can choose the wrong magnetic order, or give one to a crystal that really has none."], "caution": "Some of these results are doubtful; see the notes after them.", "structure": {"cell": {"a": 12.451, "b": 5.974, "c": 7.322, "beta": 103.92}, "sites": [["Bi", "2a", 0, 0, 0], ["Bi", "4i", 0.3197, 0, 0.1422], ["Bi", "4i", 0.3047, 0, 0.6561], ["Ge", "4h", 0, 0.2381, 0.5], ["O", "4i", -0.0049, 0, 0.3249], ["O", "4i", 0.5003, 0, 0.6759], ["O", "8j", 0.1392, 0.246, 0.0543], ["O", "8j", 0.1526, 0.2619, 0.5552]], "relaxed_in": "r²SCAN", "before_relaxation": {"source": "a calculated one from the Alexandria database", "space_group": "C2/m", "cell": {"a": 12.703, "b": 6.056, "c": 7.356, "beta": 106.9}, "sites": [["Bi", "2a", 0, 0, 0], ["Bi", "4i", 0.3104, 0, 0.1461], ["Bi", "4i", 0.3099, 0, 0.6632], ["Ge", "4h", 0, 0.2395, 0.5], ["O", "4i", 0.0001, 0, 0.3263], ["O", "4i", 0.4995, 0, 0.6766], ["O", "8j", 0.1434, 0.2437, 0.0714], ["O", "8j", 0.1549, 0.265, 0.5781]]}}, "values": {"formation_energy_eV_per_atom": -1.386, "energy_above_hull_meV_per_atom": 85, "cohesive_energy_eV_per_atom": 4.19, "band_gap_eV": 0.21, "gap_is_direct": false, "least_direct_gap_eV": 0.35, "density_g_per_cm3": 8.68, "volume_Å3_per_atom": 13.91, "magnetic_order": "antiferromagnetic", "kind_of_order_is_decided_in_this_method": true, "net_moment_μB_per_formula_unit": 0.0, "formation_energy_with_spin_orbit_eV_per_atom": -1.256, "band_gap_with_spin_orbit_eV": 0.19, "dimensions_of_bonding": 3, "is_polar": false, "nearest_neighbours_Å": {"Ge–O": 1.85, "Bi–O": 2.23}, "neighbours": {"Bi1": "6 O (4 at 2.23 and 2 at 2.39 Å) [BiO₆ octahedron, angles 82 to 98°]", "Bi2": "7 O at 2.23 to 2.63 Å", "Bi3": "7 O at 2.26 to 2.56 Å", "Ge": "6 O (2 at 1.85, 2 at 1.91 and 2 at 2.03 Å) [GeO₆ octahedron, angles 79 to 99°]", "O1": "2 Ge at 1.91 Å (97° apart) and 1 Bi at 2.39 Å", "O2": "2 Ge at 2.03 Å (101° apart) and 2 Bi at 2.31 and 2.41 Å", "O3": "4 Bi (2 at 2.23, 1 at 2.56 and 1 at 2.63 Å, the nearest two 128° apart)", "O4": "1 Ge at 1.85 Å and 3 Bi (1 at 2.26, 1 at 2.43 and 1 at 2.59 Å)"}, "shortest_distances_of_other_pairs_Å": {"Ge–Ge": 2.84, "Bi–Ge": 3.32, "Bi–Bi": 3.52}, "lowest_mixture_of_other_formulas": [{"formula": "Bi4Ge3O12", "space_group": "I-43d", "share_of_atoms": 0.656, "formation_energy_eV_per_atom": -1.602, "structure_is_from": "the Materials Project"}, {"formula": "Bi4O7", "space_group": "P-1", "share_of_atoms": 0.289, "formation_energy_eV_per_atom": -1.197, "structure_is_from": "the Materials Project"}, {"formula": "Bi12GeO20", "space_group": "I23", "share_of_atoms": 0.054, "formation_energy_eV_per_atom": -1.363, "structure_is_from": "the Materials Project"}], "energy_above_that_mixture_meV_per_atom": 85}, "notes_on_the_results": {"notes": ["The hull is built from a list of measured and predicted phases of these elements, in the same method. Most of those were relaxed by a learned potential and then loosely by DFT, which in a few left the potential's cell as it was. Unlike the crystal, the competing phases and elements weren't searched for opposed orders of spins that no one atom holds, which could lower some of them.", "Each spin is spread over several atoms or lies between them. The spin density's absolute value adds up to 0.92 μB per formula unit, and the moments within atomic spheres, without their signs, to 0.70. The state that counts as parallel spins has a net moment of 0.92 μB per formula unit.", "Spin–orbit coupling changes the gap by at most a third, and on average narrows the direct gaps by under a third of the least one, so the bands are taken not to be inverted by it. Its band edges weren't searched for again with spin–orbit coupling, so its gap with that may be too wide.", "In r²SCAN, a gap as narrow as this crystal's is often half the real one, or less."]}, "run_times": {"relaxation_and_ground_state": ["The learned potential PET-MAD, first guess at the structure, which DFT may not use (19 atoms): 15 s on 4 vCPUs (Intel Xeon).", "r²SCAN single point, 13 runs: from 22 s (19 atoms, 48 k-points, spin-polarised) to 4.0 min (38 atoms, 50 k-points, spin-polarised, light settings) on 4 vCPUs, summing to 17 min.", "r²SCAN single point, 2 runs (19 atoms, spin-polarised): 3 s (120 k-points, light settings) and 4 s (384 k-points) on one H100 GPU.", "r²SCAN single point, 7 runs (38 atoms, 192 k-points, spin-polarised): 1.9 to 3.7 min each on 16 vCPUs (Intel Xeon), summing to 19 min.", "r²SCAN relaxation, 2 runs (19 atoms): 19 s (162 k-points, 6 steps) and 31 s (144 k-points, spin-polarised, 8 steps) on 16 vCPUs.", "r²SCAN single point with band energies, 4 runs (38 atoms, spin-polarised): from 25 s (24 k-points, bands at 13 k-points) to 8.0 min (192 k-points, bands at 98 k-points) on 16 vCPUs (Intel Xeon), summing to 13 min.", "r²SCAN+SOC single point with band energies (38 atoms, 24 k-points, bands at 13 k-points): 15 min on 16 vCPUs (Intel Xeon).", "Together these used 14 vCPU-hours and 7 s of an H100."]}}